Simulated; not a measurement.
{"formula": "Cs2SrU2O7", "space_group": "I4/mmm", "property": "magnetic ground state among collinear orders", "method": {"name": "r²SCAN+U (U = 1 eV on uranium)", "program": "dft", "known_error": "On oxides and halides of Ce and uranium we have tested it on only two measured magnets, which are too few to give its error."}, "notes": ["The moments are spins alone, and a site's is that within a sphere whose radius is about 0.4 of its atom's shortest bond.", "A label such as O2 counts that element's sites, in the structure's order.", "The values with spin–orbit coupling rest on a further run, with no atom moved and the spins started along c. All the others leave it out. A small change in an actinide's spin doesn't show that the coupling matters little.", "The moments on uranium are the spins alone, without the orbital moment, which opposes the spin and is usually as large or larger. The real moments on uranium, and their order, may be quite different, or they may vanish.", "In our tests on UO₂, CeO₂ and CeF₃, the gap in r²SCAN+U was about 1 to 3 eV too narrow (against the measured gaps in Chen and Kaltsoyannis, J. Phys. Chem. C 126, 11426, 2022; Lukens et al., Chemical Science, 2023; and Itoh et al., Journal of Luminescence, 2009).", "With spin–orbit coupling a gap in r²SCAN+U is usually too narrow, so it needn't be nearer the real one than the gap without."], "caution": "Some of these results are doubtful; see the notes after them.", "values": {"magnetic_order": "antiferromagnetic", "kind_of_order_is_decided_in_this_method": true, "net_moment_μB_per_formula_unit": 0.0, "site_moments_μB": {"U": [0.85, -0.85], "O2": [0.04, -0.04]}, "with_spin_orbit": {"sizes_of_spin_moments_μB": {"U": 0.8}}, "without_it_on_the_same_k_points": {"sizes_of_spin_moments_μB": {"U": 0.85}}, "list_of_orders": [{"order": "the ground state's order (spins opposed in all of the U–U pairs at 4.27 Å, all at 4.37 Å and half at 8.17 Å)", "energy_meV_per_magnetic_atom": -8.2}, {"order": "spins opposed in all of the U–U pairs at 4.27 Å, half at 4.37 Å and half at 8.17 Å", "energy_meV_per_magnetic_atom": -6.2}, {"order": "spins opposed in all of the U–U pairs at 4.27 Å, none at 4.37 Å and none at 8.17 Å", "energy_meV_per_magnetic_atom": -4.3}, {"order": "spins opposed in all of the U–U pairs at 4.27 Å, none at 4.37 Å and all at 8.17 Å", "energy_meV_per_magnetic_atom": -4.2}, {"order": "parallel spins", "energy_meV_per_magnetic_atom": 0}]}, "structure": {"cell": {"a": 4.373, "c": 23.677}, "sites": [["Cs", "4e", 0, 0, 0.1929], ["Sr", "2a", 0, 0, 0], ["U", "4e", 0, 0, 0.4097], ["O", "2b", 0, 0, 0.5], ["O", "4e", 0, 0, 0.3255], ["O", "8g", 0, 0.5, 0.0788]], "relaxed_in": "r²SCAN+U (U = 1 eV on uranium)", "starting_structure": "a calculated one from the Alexandria database"}, "ground_state": {"method": "r²SCAN+U", "program": "dft", "energy_above_hull_meV_per_atom": 0}, "notes_on_the_results": {"notes": ["By their coarse meshes of k-points, the list's energies can be several meV off.", "Spins are opposed in all of the U–U pairs at 4.27 Å and in all at 4.37 Å. The pairs that O bridges at over 140° are U–O–U at 4.27 Å (180°) and 4.37 Å (166°), all opposed.", "This is the lowest state found from nine collinear starts. The list's distances and energies, per U, are from rougher runs with fewer k-points, on the structure relaxed from parallel spins. With the full k-points, and relaxed only where that promised a gain, this state lies 8.3 meV per U below parallel spins. Relaxing this order promised next to no gain, so its structure is the one to which the parallel start relaxed. The list leaves out further states, from −4.2 up.", "The electrons with a U may settle in several states, and this is the lowest that a search found in this cell."]}}